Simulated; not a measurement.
{"formula": "KLaSiSe4", "space_group": "P2_1", "property": "phonon spectrum", "method": {"name": "harmonic phonons by finite displacements in r²SCAN+rVV10", "program": "The DFT code for the forces and phonopy 4.13 for the interpolation, with our own scripts for the force constants and sums", "known_error": "In our tests of r²SCAN on insulators without moments, the highest optical frequency at Γ, without any longitudinal shift, was typically 1.3% from the measured one (91 crystals) and the entropy at 298 K 1.2% (62), with nine in ten within about 6 and 4%, but one soft polar mode was 30% too low."}, "notes": ["The force constants are from frozen waves at 8 distinct wavevectors, on a superlattice that is at least 13 Å across.", "The LO–TO splitting is from Born charges and ε∞ found by perturbation theory with r²SCAN.", "The optical frequencies at Γ are without the shift of the longitudinal modes.", "The sums over the modes are given whether or not the crystal survives to each temperature, and leave out anharmonicity and thermal expansion.", "An instability between the calculated wavevectors could be missed, as could a weak one to a uniform strain.", "The Debye temperature is that of a Debye spectrum with the same mean frequency, and can lie far from the usual one, which rests on the sound waves.", "The dispersion's lines are in the reciprocal axes of the conventional cell, and run from Γ up to the wave that doubles the primitive cell. A point with * is interpolated, which is least sure for the lowest branches, and can make a real mode imaginary. At ζ = 0 the longitudinal modes have their shift for that direction.", "Wavevectors q are in the reciprocal axes of the conventional cell.", "The remaining notes are on the crystal's structure and ground state.", "The gap in r²SCAN+rVV10 is typically 20 to 30% too narrow, by our tests."], "values": {"has_imaginary_modes": false, "highest_frequency_cm-1": 475, "optical_frequencies_at_gamma_cm-1": [52, 56, 58, 63, 66, 72, 73, 77, 83, 84, 94, 95, 97, 108, 108, 114, 116, 119, 124, 124, 127, 127, 131, 135, 140, 149, 153, 164, 168, 174, 183, 231, 232, 408, 409, 420, 428, 454, 454], "highest_longitudinal_frequency_at_gamma_cm-1": 473, "frequencies_at_zone_boundary_cm-1": {"q = (0, 0, 1/2)": [22, 25, 39, 51, 52, 56, 64, 70, 71, 78, 78, 82, 86, 87, 89, 98, 110, 111, 113, 116, 119, 123, 126, 127, 131, 135, 137, 138, 150, 155, 164, 171, 175, 188, 231, 232, 408, 408, 420, 432, 454, 457], "q = (1/2, 0, 1/2)": [30, 30, 39, 39, 54, 56, 66, 71, 74, 76, 81, 84, 87, 89, 92, 98, 102, 105, 115, 117, 120, 122, 122, 125, 132, 134, 137, 145, 160, 161, 166, 168, 179, 180, 231, 232, 407, 412, 419, 428, 453, 475], "q = (1/2, 0, 0)": [34, 41, 45, 47, 51, 57, 62, 68, 76, 77, 77, 80, 88, 92, 94, 98, 98, 100, 113, 116, 117, 118, 122, 126, 132, 136, 138, 150, 159, 162, 163, 169, 183, 183, 231, 232, 407, 413, 421, 428, 461, 466], "q = (0, 1/2, 0)": [35, 35, 42, 42, 54, 54, 61, 61, 73, 73, 88, 88, 94, 94, 98, 98, 109, 109, 119, 119, 123, 123, 134, 134, 136, 136, 143, 143, 157, 157, 163, 163, 170, 170, 228, 228, 411, 411, 427, 427, 449, 449], "q = (1/2, 1/2, 0)": [36, 36, 49, 49, 57, 57, 64, 64, 75, 75, 81, 81, 90, 90, 99, 99, 110, 110, 115, 115, 123, 123, 135, 135, 141, 141, 147, 147, 159, 159, 163, 163, 170, 170, 228, 228, 413, 413, 423, 423, 455, 455], "q = (0, 1/2, 1/2)": [37, 37, 43, 43, 54, 54, 62, 62, 77, 77, 86, 86, 95, 95, 98, 98, 110, 110, 120, 120, 123, 123, 132, 132, 137, 137, 143, 143, 156, 156, 162, 162, 169, 169, 228, 228, 409, 409, 427, 427, 450, 450], "q = (1/2, 1/2, 1/2)": [39, 39, 50, 50, 54, 54, 64, 64, 70, 70, 82, 82, 92, 92, 101, 101, 109, 109, 118, 118, 124, 124, 134, 134, 141, 141, 146, 146, 156, 156, 162, 162, 169, 169, 228, 228, 412, 412, 422, 422, 455, 455]}, "dispersion_cm-1": {"(ζ, 0, 0)": {"ζ = 0": [0, 0, 0, 52, 56, 58, 63, 66, 71, 73, 78, 84, 84, 94, 95, 97, 107, 108, 114, 119, 120, 124, 127, 127, 131, 135, 137, 145, 149, 159, 164, 174, 177, 192, 231, 233, 408, 409, 420, 431, 454, 466], "ζ = 1/4*": [21, 26, 36, 50, 54, 58, 63, 68, 70, 76, 79, 81, 83, 93, 97, 97, 103, 106, 112, 116, 119, 121, 123, 127, 132, 135, 138, 146, 154, 162, 162, 173, 178, 189, 231, 233, 407, 411, 420, 429, 457, 467], "ζ = 1/2": [34, 41, 45, 47, 51, 57, 62, 68, 76, 77, 77, 80, 88, 92, 94, 98, 98, 100, 113, 116, 117, 118, 122, 126, 132, 136, 138, 150, 159, 162, 163, 169, 183, 183, 231, 232, 407, 413, 421, 428, 461, 466]}, "(0, ζ, 0)": {"ζ = 0": [0, 0, 0, 56, 58, 62, 63, 66, 72, 75, 77, 83, 84, 94, 95, 97, 107, 108, 115, 116, 124, 124, 124, 127, 129, 131, 140, 145, 153, 158, 165, 168, 175, 183, 231, 232, 409, 416, 427, 428, 454, 454], "ζ = 1/4*": [18, 23, 34, 52, 57, 57, 62, 64, 70, 76, 82, 85, 88, 95, 97, 101, 108, 109, 116, 117, 122, 124, 128, 129, 132, 134, 141, 145, 155, 157, 165, 166, 172, 178, 230, 230, 410, 414, 427, 427, 451, 452], "ζ = 1/2": [35, 35, 42, 42, 54, 54, 61, 61, 73, 73, 88, 88, 94, 94, 98, 98, 109, 109, 119, 119, 123, 123, 134, 134, 136, 136, 143, 143, 157, 157, 163, 163, 170, 170, 228, 228, 411, 411, 427, 427, 449, 449]}, "(0, 0, ζ)": {"ζ = 0": [0, 0, 0, 52, 56, 58, 63, 66, 71, 73, 77, 83, 84, 94, 95, 97, 108, 108, 114, 117, 119, 124, 124, 127, 131, 135, 140, 147, 149, 155, 164, 169, 174, 188, 231, 232, 408, 409, 420, 432, 454, 459], "ζ = 1/4*": [15, 16, 27, 52, 55, 59, 63, 69, 70, 73, 79, 83, 85, 90, 94, 97, 109, 109, 114, 117, 118, 124, 125, 126, 131, 135, 140, 142, 149, 155, 164, 170, 175, 188, 231, 232, 408, 409, 420, 432, 454, 458], "ζ = 1/2": [22, 25, 39, 51, 52, 56, 64, 70, 71, 78, 78, 82, 86, 87, 89, 98, 110, 111, 113, 116, 119, 123, 126, 127, 131, 135, 137, 138, 150, 155, 164, 171, 175, 188, 231, 232, 408, 408, 420, 432, 454, 457]}}, "density_of_states": {"bin_width_cm-1": 25, "percent_of_modes": [1, 7, 14, 15, 16, 14, 12, 2, 0, 5, 0, 0, 0, 0, 0, 0, 7, 3, 4]}, "mean_frequency_cm-1": 158, "mean_frequency_by_element_cm-1": {"K": 95, "La": 103, "Si": 374, "Se": 133}, "debye_temperature_of_the_mean_frequency_K": 303, "widest_gap_cm-1": 174, "branch_groups": [{"branches": 34, "range_cm-1": [0, 192], "kinetic_energy_percent": {"Se": 62, "K": 18, "La": 18}}, {"branches": 2, "range_cm-1": [228, 233], "kinetic_energy_percent": {"Se": 99}}, {"branches": 4, "range_cm-1": [407, 436], "kinetic_energy_percent": {"Si": 82, "Se": 18}}, {"branches": 2, "range_cm-1": [449, 475], "kinetic_energy_percent": {"Si": 84, "Se": 15}}], "zero_point_energy_meV_per_atom": 29.3, "vibrational_free_energy_meV_per_atom": {"50 K": 28, "100 K": 22, "200 K": -2, "298 K": -37, "600 K": -188, "1000 K": -446}, "vibrational_entropy_J_per_K_mol_atoms": {"50 K": 6.4, "100 K": 16.1, "200 K": 29.8, "298 K": 38.8, "600 K": 55.6, "1000 K": 68.2}, "isochoric_heat_capacity_J_per_K_mol_atoms": {"50 K": 10.4, "100 K": 17.3, "200 K": 21.8, "298 K": 23.3, "600 K": 24.5, "1000 K": 24.8}, "isochoric_specific_heat_at_298_K_J_per_g_K": 0.312, "mean_on_site_force_constant_N_per_m": {"K": 22, "La": 106, "Si": 258, "Se": 113}, "rms_displacement_along_one_axis_at_298_K_Å": {"K": 0.174, "La": 0.119, "Si": 0.113, "Se": 0.13}, "rms_displacement_along_one_axis_at_0_K_Å": {"K": 0.071, "La": 0.04, "Si": 0.05, "Se": 0.048}, "rms_displacement_by_axis_at_298_K_Å": {"K": {"a": 0.184, "b": 0.191, "c": 0.136}, "La": {"a": 0.111, "b": 0.127, "c": 0.116}, "Si": {"a": 0.107, "b": 0.111, "c": 0.117}, "Se": {"a": 0.125, "b": 0.138, "c": 0.123}}}, "structure": {"cell": {"a": 6.812, "b": 6.967, "c": 8.915, "beta": 107.93}, "sites": [["K", "2a", 0.2325, 0, 0.4342], ["La", "2a", 0.2688, 0.0103, 0.947], ["Si", "2a", 0.2877, 0.4829, 0.1892], ["Se", "2a", 0.0922, 0.4814, 0.3506], ["Se", "2a", 0.099, 0.449, 0.9305], ["Se", "2a", 0.4769, 0.7411, 0.7611], ["Se", "2a", 0.4883, 0.75, 0.2269]], "relaxed_in": "r²SCAN+rVV10", "starting_structure": "a calculated one from the Materials Project"}, "ground_state": {"method": "r²SCAN+rVV10", "program": "dft", "energy_above_hull_meV_per_atom": 0, "magnetic_order": "none"}, "notes_on_the_results": {"notes": ["The zone's boundary is listed only where a wave doubles the cell. The softest mode there has 64% of its kinetic energy on Se and 29% on La, and moves the atoms mostly along b. Se moves furthest."]}, "run_times": {"this_property": ["r²SCAN+rVV10 single point (14 atoms, 48 k-points): 31 s on 4 vCPUs (AMD EPYC).", "r²SCAN+rVV10 single point, 189 runs: from 8 s (14 atoms, 48 k-points) to 37 s (28 atoms, 24 k-points) on 16 vCPUs, summing to 70 min.", "r²SCAN DFPT permittivity and Born charges with their ground state (14 atoms, 40 k-points, further k-points of its own for the field's response): 36 s on 16 vCPUs (AMD EPYC).", "phonopy, phonon spectrum and thermal properties from given force constants (14 atoms): 6 s on 4 vCPUs (Intel Xeon).", "phonopy, phonon density of states from given force constants (14 atoms): 2 s on 4 vCPUs (Intel Xeon).", "phonopy, phonon dispersion from given force constants (14 atoms): 1 s on 4 vCPUs (Intel Xeon).", "Together these used 19 vCPU-hours."]}}